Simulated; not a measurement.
{"guest": "P", "face": "Pd(100)", "about": "P in place of Pd, from the face inwards. That bears on whether it gathers at the face of a growing film of Pd, or is buried in it.", "method": "Plane-wave PAW DFT in VASP 6.6.1, with its usual datasets at 450 eV. rev-vdW-DF2 made the structures, from the proposals of the learned potential PET-MAD. RPBE, BEEF-vdW and r²SCAN+rVV10 are single points on those, with all lengths scaled to each one's own lattice. The face is an ideal one, in a small cell with no other defect, and energies are electronic unless they say otherwise. The slab is Pd48, 9.7 Å thick with its lowest 16 atoms held, in a cell of 0.61 nm² by 23.3 Å. Its k-mesh is 3×3 for structures and 5×5 for energies, which are extrapolated from a Gaussian smearing of 0.2 eV, and have a dipole correction. The slab's runs have no spin, and each state was tested for a magnet from one start in rev-vdW-DF2. Against rev-vdW-DF2's, lengths are +1.8% in RPBE, +1.8% in BEEF-vdW, -0.3% in r²SCAN+rVV10. The guest is counted from PH3 less 3/2 H2, in the gas, and the atom that it replaces from solid Pd.", "search": "One Pd atom was replaced in each of 3 of its planes. At each site, PET-MAD relaxed 32 starts up to 1.5 Å off the site, and DFT the lowest one or two that stayed within 2.4 Å of it and left the other atoms on theirs. Any structure in which whole planes of the film had slid was set aside, even if lower, since these values are for the unfaulted film. The guest may be lower between the atoms, on top of the face, or where a neighbour has filled the site, none of which is sought here, and nor is any barrier.", "known_errors": ["Our check against measurements, mostly quoted ones, had only lone atoms in pure metals, with no halogen and only two on a lattice site. It added the interstitials' zero-point energies. For the deepest H's energy against the enthalpy of solution in the bulk, in 14 cases (H), rev-vdW-DF2 was off by a mean 0.11 eV (24% of their mean size), and by 21% in the changes between them, which met our mark. The first figure is 42% in RPBE, 52% in BEEF-vdW and 23% in r²SCAN+rVV10. For the face's state against the deepest, beside the enthalpy of segregation, in 15 cases (C, S, Si and H), rev-vdW-DF2 was off by a mean 0.29 eV (23% of their mean size), and by 56% in the changes between them, which missed our mark. The first figure is 25% in RPBE, 25% in BEEF-vdW and 30% in r²SCAN+rVV10. Those on a lattice site were off by 0.70 eV (50%) and 0.75 eV (79%), against measurements that we had marked beforehand as weak.", "In random samples, the differences between a case's states and tops moved by a mean 0.01 eV (1% of their mean size) and at most 0.10 eV, in 174 cases, with two more k-points each way in rev-vdW-DF2. Lone atoms' formation energies then moved by a mean 0.01 eV (1% of their mean size) and at most 0.14 eV, in 171 cases. The Bader charges' grid wasn't tested.", "Our DFT code, a second code with its own datasets, differed on the energies between states and tops by a mean 0.02 eV (1% of their mean size) and at most 0.14 eV, in 122 cases, and in r²SCAN+rVV10 by a mean 0.02 eV (1% of their mean size) and at most 0.15 eV, in 122 cases. It didn't repeat the formation energies.", "On lattice sites, a larger slab moved those differences in rev-vdW-DF2 by a mean 0.11 eV (13% of their mean size) and at most 0.53 eV, in 18 cases, and the formation energies by a mean 0.09 eV (5% of their mean size) and at most 0.59 eV, in 20 cases.", "Between the atoms, a larger slab moved those differences in rev-vdW-DF2 by a mean 0.08 eV (4% of their mean size) and at most 0.37 eV, in 9 cases, and the formation energies by a mean 0.05 eV (4% of their mean size) and at most 0.20 eV, in 9 cases.", "With three times the starts, on the same potential, 1 of 119 states and 1 of 15 tops were new or over 0.05 eV lower."], "sites": [{"site_under_the_outermost_atoms_Å": 0.0, "the_guest_lies": "in the site", "formation_energy_eV": {"rev-vdW-DF2": -2.1, "RPBE": -1.6, "BEEF-vdW": -1.83, "r²SCAN+rVV10": -2.1, "range": "0.50 eV, 26% of their mean size", "signs": "agree"}, "energy_over_that_at_3.9_Å_eV": {"rev-vdW-DF2": -0.8, "RPBE": -0.81, "BEEF-vdW": -0.77, "r²SCAN+rVV10": -0.89, "range": "0.12 eV, 15% of their mean size", "signs": "agree"}, "in_rev-vdW-DF2": {"move_off_the_site_Å": 0.4, "height_over_the_clean_face's_outermost_atoms_Å": -0.4, "nearest_neighbours_Å": {"Pd": [2.45, 2.46, 2.46, 2.46, 2.5, 2.51, 2.51, 2.51]}, "bader_charge_e": 0.19, "largest_move_of_a_film_atom_Å": 0.39, "it_and_its_neighbours_Å": "P 0.00 0.00 -0.40; Pd 1.70 1.69 0.11; Pd 1.70 -1.70 0.11; Pd -1.70 1.70 0.11; Pd -1.70 -1.71 0.11; Pd -1.95 0.00 -1.98; Pd 0.00 -1.95 -1.98; Pd 0.00 1.95 -1.98; Pd 1.95 0.00 -1.98"}}, {"site_under_the_outermost_atoms_Å": 1.9, "the_guest_lies": "beside or over the vacancy, rather than in it", "formation_energy_eV": {"rev-vdW-DF2": -1.62, "RPBE": -1.25, "BEEF-vdW": -1.4, "r²SCAN+rVV10": -1.68, "range": "0.43 eV, 29% of their mean size", "signs": "agree"}, "energy_over_that_at_3.9_Å_eV": {"rev-vdW-DF2": -0.32, "RPBE": -0.47, "BEEF-vdW": -0.35, "r²SCAN+rVV10": -0.47, "range": "0.15 eV, 37% of their mean size", "signs": "agree"}, "in_rev-vdW-DF2": {"move_off_the_site_Å": 1.16, "height_over_the_clean_face's_outermost_atoms_Å": -0.87, "nearest_neighbours_Å": {"Pd": [2.23, 2.33, 2.34, 2.34, 2.42, 2.42]}, "bader_charge_e": 0.39, "largest_move_of_a_film_atom_Å": 0.55, "it_and_its_neighbours_Å": "P 0.00 0.00 -0.87; Pd -1.80 0.00 0.44; Pd 2.23 0.00 -0.21; Pd 0.42 -2.06 0.15; Pd 0.42 2.06 0.15; Pd -1.36 1.75 -1.85; Pd -1.36 -1.75 -1.85"}}, {"site_under_the_outermost_atoms_Å": 3.9, "the_guest_lies": "in the site", "formation_energy_eV": {"rev-vdW-DF2": -1.3, "RPBE": -0.78, "BEEF-vdW": -1.05, "r²SCAN+rVV10": -1.21, "range": "0.52 eV, 48% of their mean size", "signs": "agree"}, "in_rev-vdW-DF2": {"move_off_the_site_Å": 0.55, "height_over_the_clean_face's_outermost_atoms_Å": -3.34, "nearest_neighbours_Å": {"Pd": [2.39, 2.41, 2.43, 2.44, 2.66, 2.69, 2.76, 2.81]}, "bader_charge_e": 0.2, "largest_move_of_a_film_atom_Å": 0.1, "it_and_its_neighbours_Å": "P 0.00 0.00 -3.34; Pd 1.91 0.02 -1.89; Pd -0.06 -1.93 -1.90; Pd -0.06 1.97 -1.91; Pd -1.99 0.02 -1.93; Pd 1.82 -1.86 -3.89; Pd 1.82 1.90 -3.89; Pd -1.95 -1.87 -3.90; Pd -1.96 1.92 -3.90"}}], "run_times": ["rev-vdW-DF2 single points on a crystal at several volumes in VASP (1 atoms): 374 s on 16 vCPUs (AMD EPYC).", "RPBE single points on a crystal at several volumes in VASP (1 atoms): 25 s on 16 vCPUs (AMD EPYC).", "BEEF-vdW single points on a crystal at several volumes in VASP (1 atoms): 225 s on 16 vCPUs (Intel Xeon).", "r²SCAN+rVV10 single points on a crystal at several volumes in VASP (1 atoms): 84 s on 16 vCPUs (AMD EPYC).", "a search with the learned potential PET-MAD, 4 runs (48 atoms): 45 to 78 s each on 16 vCPUs (AMD EPYC).", "rev-vdW-DF2 relaxation of a slab in VASP, with the learned potential PET-MAD choosing the steps, 8 runs (48 atoms): 469 to 1,034 s each on 16 vCPUs (AMD EPYC).", "rev-vdW-DF2 single point on a slab in VASP, with Bader's charges by critic2, 5 runs (48 atoms): 589 to 923 s each on 16 vCPUs (AMD EPYC, Intel Xeon).", "RPBE, BEEF-vdW and r²SCAN+rVV10 single points on a slab in VASP, 4 runs (48 atoms): 2,550 to 3,213 s each on 16 vCPUs (AMD EPYC).", "rev-vdW-DF2 test for spin in VASP, 4 runs (48 atoms): 753 to 3,786 s each on 16 vCPUs (AMD EPYC, Intel Xeon).", "rev-vdW-DF2 relaxation of a molecule, and its single points in four functionals, in VASP, 2 runs (2 to 4 atoms): 132 to 197 s each on 16 vCPUs (AMD EPYC)."]}